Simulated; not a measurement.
{"subject": "Diffusion of B along the coincidence interface of Ir(111) with N-terminated WC-type TaN(0001)", "series": ["Solutes and the host's own atoms diffusing along the coincidence interface of Ir(111) with N-terminated WC-type TaN(0001), in which the moving element changes", "Diffusion of B along interfaces of Ir (fcc), in which the liner or cap changes"], "method": "Plane-wave PAW r²SCAN, at a cutoff of 570 eV, with no spin–orbit coupling, zero-point energy, tunnelling or entropy. The periodic cell has 184 sites and one defect, 10.9 Å from its images. Its size is fixed, as are the atoms at its second interface, 12.8 Å away through the Ir and 10.0 Å on the other side. The perfect crystal's cell has 108 sites, and meshes that are about as dense. A learned potential proposed the defect's forms and the hops between them, some of several atoms at once, from 4.5 Å into the Ir, where heights are negative, to 1.0 Å beyond the interface. The guest wasn't tried on the sites of the TaN or inside that, where it may lie lower. An optimiser of ours then relaxed on r²SCAN's forces the forms that might be lowest, and the forms and saddles of the lowest routes, aiming at 0.03 eV/Å, on 4 k-points and with a Gaussian smearing of 0.25 eV. Those runs had no spin. Hops in which atoms pass from site to site in a ring round the cell were left out. Each relaxed hop was traced from end to end, in steps that move no atom by more than about 1 Å, so a short one may have no points but its ends and its top. No frequencies were calculated. Each energy is a single point on 25 k-points, with a search for lower electronic states, extrapolated from a smearing of 0.15 eV. There the program solves a few k-points and interpolates to the rest, and the search's trials take a coarser mesh. The other methods are such single points on r²SCAN's deciding structures, on 25 k-points, scaled to their own volume of Ir: PBEsol (480 eV, lengths × 0.9959) and RPBE (480 eV, lengths × 1.011). Lengths, charges and moments are r²SCAN's. A route is a chain of hops that carries B on without end, at least partly along the named direction, and its migration barrier is its highest point over that defect's lowest form. Each activation energy counts from the lowest state in its own cell, so where the interface binds the mover it can have a higher one than the crystal and still carry more. An activation energy adds the cost of forming that defect from the lowest state of B in the same cell, with the host's atoms taken from or given to the perfect crystal. B was made to travel only as an interstitial.", "known_errors": "In random cases without a gap, a second search, twice as hard and on another potential, changed the easiest direction's value by 0.03 eV on average (2% of the mean value), and by over 0.1 eV in 4 of 32, and the other direction's by 0.02 eV on average (1% of the mean value), and by over 0.1 eV in 3 of 32. In tests, mostly of metals' grain boundaries, a new search in a cell of about twice the area changed the easiest direction's value by 0.15 eV on average (8% of the mean value), and by over 0.1 eV in 7 of 12, and the other direction's by 0.13 eV on average (6% of the mean value), and by over 0.1 eV in 3 of 11. One ordered boundary or interface at 0 K isn't a real one, which is more disordered and has many routes.", "lab_check": "This sort missed its lab check, of activation energies along wires' interfaces. Differences between liners or caps were off by 0.39 eV, or 128% of their measured size. Real liners and caps are often amorphous, and ours are crystals.", "clean_interface": {"method": "r²SCAN", "surface_cells_of_wire_and_partner": [16, 13], "angle_between_their_shortest_lattice_vectors_deg": 13.9, "wire_strain_percent": 0, "partner_principal_strains_percent": [2.7, 2.7], "wire_thickness_A": 12.8, "partner_thickness_A": 10.0, "wire_atoms_in_a_full_layer": 16, "wire_atoms_added_at_the_interface": -3, "wires_outer_layers": [{"atoms": 13, "spacing_from_the_partners_first_layer_A": 1.84}], "pairs_across_the_interface": {"Ir-N": {"shortest_A": 1.97, "within_2.54_A": {"pairs_per_nm2": 12.7, "mean_A": 1.99}}, "Ir-Ta": {"shortest_A": 3.02, "within_3.73_A": {"pairs_per_nm2": 28.3, "mean_A": 3.42}}}, "work_of_separation_J_m2": 2.95, "parted_face": "The faces keep the interface's own arrangement or number of atoms, so they aren't both perfect.", "work_of_adhesion_against_a_perfect_face_J_m2": 2.29, "work_of_parting_one_layer_within_the_wire_J_m2": 4.73, "found_by": "learned potentials' searches over translations and the number of the wire's atoms, with the lowest forms relaxed in r²SCAN. The orientation and termination were chosen, and the interface was kept sharp."}, "in_the_perfect_crystal": [{"defect": "B on a site", "searched": {"PET-MAD": {"starts": 5, "forms": 1}, "r²SCAN": {"forms": 1}}, "forms": [{"form": "A", "B": {"neighbours_A": {"Ir": [2.04, 2.04, 2.04, 2.05, 2.47]}, "next_atom_beyond_those_A": 3.06, "Voronoi_volume_A3": 12.5, "from_the_nearest_Ir_site_A": 1.39, "Bader_charge_e": 0.48}, "over_the_lowest_form_eV": {"r²SCAN": 0.0}}], "lowest_form_over_the_lowest_state_of_B_here_eV": {"r²SCAN": 0.61, "PBEsol": 0.79, "RPBE": 0.68}}, {"defect": "B as an interstitial", "searched": {"PET-MAD": {"starts": 23, "forms": 2, "paths": 8}, "r²SCAN": {"forms": 2, "paths": 1}}, "forms": [{"form": "A", "B": {"neighbours_A": {"Ir": [2.05, 2.05, 2.05, 2.05, 2.05, 2.05]}, "next_atom_beyond_those_A": 3.36, "Voronoi_volume_A3": 8.7, "Bader_charge_e": 0.39}, "over_the_lowest_form_eV": {"r²SCAN": 0.0}}, {"form": "B", "B": {"neighbours_A": {"Ir": [1.92, 1.93, 1.93, 1.93]}, "next_atom_beyond_those_A": 3.2, "Voronoi_volume_A3": 10.5, "Bader_charge_e": 1.04}, "over_the_lowest_form_eV": {"r²SCAN": 2.33}}], "lowest_form_over_the_lowest_state_of_B_here_eV": {"r²SCAN": 0.0, "PBEsol": 0.0, "RPBE": 0.0}, "main_hops": [{"hop": 1, "between_forms": ["A", "B"], "atoms_that_move_A": [["B", 1.66]], "B_at_the_top": {"neighbours_A": {"Ir": [1.89, 1.89, 1.89, 2.1]}, "next_atom_beyond_those_A": 2.86, "Voronoi_volume_A3": 10.2, "Bader_charge_e": 1.07}, "top_over_its_two_ends_eV": {"r²SCAN": [2.4, 0.07]}, "top_over_the_lowest_form_eV": {"r²SCAN": 2.4}}], "lowest_route_in_any_direction": {"hops_in_a_repeat": 2, "repeat_A": 2.72, "highest_hop": 1, "migration_barrier_eV": {"r²SCAN": 2.4, "PBEsol": 2.5, "RPBE": 2.26}}}], "at_the_interface": [{"defect": "B on a site", "searched": {"PET-MAD": {"starts": 45, "forms": 31}, "r²SCAN": {"forms": 4}}, "forms": [{"form": "A", "B": {"height_A": -0.63, "neighbours_A": {"N": [1.38], "Ir": [1.9]}, "next_atom_beyond_those_A": 3.18, "Voronoi_volume_A3": 16.3, "from_the_nearest_Ir_site_A": 1.19, "Bader_charge_e": 1.35}, "over_the_lowest_form_eV": {"r²SCAN": 0.0}}], "lowest_form_over_the_lowest_state_of_B_here_eV": {"r²SCAN": 0.0, "PBEsol": 0.0, "RPBE": 0.0}}, {"defect": "B as an interstitial", "searched": {"PET-MAD": {"starts": 224, "forms": 156, "paths": 640}, "r²SCAN": {"forms": 18, "paths": 14, "further_tops_looked_at": 15}}, "forms": [{"form": "A", "B": {"height_A": -1.51, "neighbours_A": {"Ir": [2.05, 2.08, 2.08, 2.27]}, "next_atom_beyond_those_A": 2.52, "Voronoi_volume_A3": 13.8, "Bader_charge_e": 0.51}, "over_the_lowest_form_eV": {"r²SCAN": 0.0}}, {"form": "B", "B": {"height_A": -1.52, "neighbours_A": {"Ir": [2.05, 2.07, 2.08, 2.27, 2.48]}, "next_atom_beyond_those_A": 2.71, "Voronoi_volume_A3": 13.7, "Bader_charge_e": 0.5}, "atoms_between_sites": ["B", "Ir"], "host_atoms_well_off_their_sites": 1, "over_the_lowest_form_eV": {"r²SCAN": 0.06}}, {"form": "C", "B": {"height_A": -1.54, "neighbours_A": {"Ir": [2.07, 2.08, 2.11, 2.29, 2.39]}, "next_atom_beyond_those_A": 2.78, "Voronoi_volume_A3": 13.7, "Bader_charge_e": 0.46}, "atoms_between_sites": ["B", "Ir"], "host_atoms_well_off_their_sites": 1, "over_the_lowest_form_eV": {"r²SCAN": 0.36}}, {"form": "D", "B": {"height_A": -1.38, "neighbours_A": {"Ir": [2.06, 2.12, 2.22, 2.23, 2.29, 2.35]}, "next_atom_beyond_those_A": 2.75, "Voronoi_volume_A3": 10.7, "Bader_charge_e": 0.44}, "atoms_between_sites": ["B", "Ir", "Ir"], "host_atoms_well_off_their_sites": 2, "over_the_lowest_form_eV": {"r²SCAN": 0.63}}, {"form": "E", "B": {"height_A": -1.81, "neighbours_A": {"Ir": [2.02, 2.04, 2.05, 2.05, 2.21]}, "next_atom_beyond_those_A": 2.99, "Voronoi_volume_A3": 11.9, "Bader_charge_e": 0.46}, "atoms_between_sites": ["B", "Ir", "Ir", "Ir"], "host_atoms_well_off_their_sites": 3, "over_the_lowest_form_eV": {"r²SCAN": 0.67}}, {"form": "F", "B": {"height_A": -1.44, "neighbours_A": {"Ir": [2.0, 2.09, 2.1, 2.15, 2.38, 2.39]}, "next_atom_beyond_those_A": 2.67, "Voronoi_volume_A3": 10.0, "Bader_charge_e": 0.51}, "atoms_between_sites": ["B", "Ir", "Ir", "Ir"], "host_atoms_well_off_their_sites": 3, "over_the_lowest_form_eV": {"r²SCAN": 0.71}}, {"form": "G", "B": {"height_A": -1.54, "neighbours_A": {"Ir": [2.05, 2.07, 2.09, 2.33, 2.37]}, "next_atom_beyond_those_A": 2.71, "Voronoi_volume_A3": 13.7, "Bader_charge_e": 0.5}, "atoms_between_sites": ["B", "Ir", "Ir", "Ir", "Ir"], "host_atoms_well_off_their_sites": 4, "over_the_lowest_form_eV": {"r²SCAN": 0.73}}, {"form": "H", "B": {"height_A": -1.3, "neighbours_A": {"Ir": [2.03, 2.08, 2.12, 2.15, 2.27]}, "next_atom_beyond_those_A": 2.58, "Voronoi_volume_A3": 10.5, "Bader_charge_e": 0.52}, "atoms_between_sites": ["B", "Ir", "Ir", "Ir"], "host_atoms_well_off_their_sites": 3, "over_the_lowest_form_eV": {"r²SCAN": 0.75}}, {"form": "I", "B": {"height_A": -1.55, "neighbours_A": {"Ir": [2.07, 2.11, 2.12, 2.21, 2.23]}, "next_atom_beyond_those_A": 2.65, "Voronoi_volume_A3": 12.2, "Bader_charge_e": 0.41}, "atoms_between_sites": ["B", "Ir", "Ir", "Ir"], "host_atoms_well_off_their_sites": 3, "over_the_lowest_form_eV": {"r²SCAN": 0.85}}], "lowest_form_over_the_lowest_state_of_B_here_eV": {"r²SCAN": 0.54, "PBEsol": 0.27, "RPBE": 0.48}, "main_hops": [{"hop": 1, "between_forms": ["G", "F"], "atoms_that_move_A": [["B", 2.15], ["Ir", 1.39]], "B_at_the_top": {"height_A": -1.6, "neighbours_A": {"Ir": [2.08, 2.1, 2.22, 2.24]}, "next_atom_beyond_those_A": 2.47, "Voronoi_volume_A3": 12.6, "Bader_charge_e": 0.38}, "top_over_its_two_ends_eV": {"r²SCAN": [0.46, 0.49]}, "top_over_the_lowest_form_eV": {"r²SCAN": 1.19}}, {"hop": 2, "between_forms": ["D", "H"], "atoms_that_move_A": [["Ir", 1.75]], "Ir_at_the_top": {"height_A": -0.97, "neighbours_A": {"N": [1.95]}, "next_atom_beyond_those_A": 2.48, "Voronoi_volume_A3": 15.8, "Bader_charge_e": 0.24}, "top_over_its_two_ends_eV": {"r²SCAN": [0.7, 0.58]}, "top_over_the_lowest_form_eV": {"r²SCAN": 1.34}}, {"hop": 3, "between_forms": ["C", "I"], "atoms_that_move_A": [["Ir", 1.88], ["Ir", 1.81]], "Ir_at_the_top": {"height_A": -0.91, "neighbours_A": {"N": [1.95], "B": [2.14]}, "next_atom_beyond_those_A": 2.48, "Voronoi_volume_A3": 13.8, "Bader_charge_e": 0.21}, "top_over_its_two_ends_eV": {"r²SCAN": [0.99, 0.5]}, "top_over_the_lowest_form_eV": {"r²SCAN": 1.35}}, {"hop": 4, "between_forms": ["E", "G"], "atoms_that_move_A": [["Ir", 1.81]], "Ir_at_the_top": {"height_A": -0.82, "neighbours_A": {"N": [1.89], "B": [2.01]}, "next_atom_beyond_those_A": 2.5, "Voronoi_volume_A3": 15.4, "Bader_charge_e": 0.16}, "top_over_its_two_ends_eV": {"r²SCAN": [0.79, 0.73]}, "top_over_the_lowest_form_eV": {"r²SCAN": 1.46}}], "lowest_route_along_[-101]": {"highest_hop": 4, "migration_barrier_eV": {"r²SCAN": 1.46, "PBEsol": 1.52, "RPBE": 1.28}}, "lowest_route_along_[1-21]": {"highest_hop": 4, "migration_barrier_eV": {"r²SCAN": 1.46, "PBEsol": 1.52, "RPBE": 1.28}}}], "result": {"in the perfect crystal": {"carried_in_r²SCAN_by": "B as an interstitial", "activation_energy_eV": {"r²SCAN": 2.4, "PBEsol": 2.5, "RPBE": 2.26}}, "along [-101]": {"carried_in_r²SCAN_by": "B as an interstitial", "activation_energy_eV": {"r²SCAN": 2.0, "PBEsol": 1.79, "RPBE": 1.76}}, "along [1-21]": {"carried_in_r²SCAN_by": "B as an interstitial", "activation_energy_eV": {"r²SCAN": 2.0, "PBEsol": 1.79, "RPBE": 1.76}}, "segregation_energy_eV_negative_if_bound": {"r²SCAN": -1.89, "PBEsol": -1.66, "RPBE": -1.6}, "easiest_top_over_the_lowest_state_in_the_perfect_crystal_eV": {"r²SCAN": 0.11, "PBEsol": 0.13, "RPBE": 0.16}, "easiest_direction_less_the_perfect_crystal_eV": {"r²SCAN": -0.4, "PBEsol": -0.71, "RPBE": -0.51}, "agreement": "The methods agree on the sign. In r²SCAN, PBEsol and RPBE the activation energy is lower along the interface. They span 0.31 eV, or 44% of the largest.", "with_the_segregation_energy_counted": {"about": "That difference plus the segregation energy is the change in the activation energy of the flux of B, while it's dilute and in equilibrium with the perfect crystal. A strongly bound one soon fills its sites, and then gains less.", "easiest_direction_less_the_perfect_crystal_eV": {"r²SCAN": -2.29, "PBEsol": -2.37, "RPBE": -2.1}, "agreement": "The methods agree on the sign. In r²SCAN, PBEsol and RPBE that flux has a lower activation energy along the interface. They span 0.27 eV, or 11% of the largest."}, "log10_rates": {"about": "The common logarithm of (kT/h) exp(−E/kT), per second, with that activation energy as E. The prefactor is assumed, and entropies and correlation are left out, so it may be off by a few powers of ten.", "at_100_C": {"easiest direction": {"r²SCAN": -14.1, "PBEsol": -11.3, "RPBE": -10.9, "spread": 3.2}, "perfect crystal": {"r²SCAN": -19.5, "PBEsol": -20.9, "RPBE": -17.6, "spread": 3.3}}, "at_400_C": {"easiest direction": {"r²SCAN": -1.8, "PBEsol": -0.3, "RPBE": -0.0, "spread": 1.8}, "perfect crystal": {"r²SCAN": -4.8, "PBEsol": -5.6, "RPBE": -3.8, "spread": 1.8}}}}, "structures": {"of": "B as an interstitial, at the interface, relaxed in r²SCAN", "cell_A": [[10.8748, 0.0, 0.0], [-5.4374, 9.4178, 0.0], [-0.4424, 0.3898, 22.8331]], "interface_at_z_A": 11.42, "symbols": "Ir Ir Ir Ir Ir Ir Ir Ir Ir Ir Ir Ir Ir Ir Ir Ir Ta Ta Ta Ta Ta Ta Ta Ta Ta Ta Ta Ta Ta N N N N N N N N N N N N N Ir Ir Ir Ir Ir Ir Ir Ir Ir Ir Ir Ir Ir Ir Ir Ir Ir Ir Ir Ir Ir Ir Ir Ir Ir Ir Ir Ir Ir Ir Ir Ir Ir Ir Ir Ir Ir Ir Ir Ir Ir Ir Ir Ir Ir Ir Ir Ir Ir Ir Ir Ir Ir Ir Ir Ir Ir Ir Ir Ir Ir Ir Ir Ir Ir Ir Ir Ir Ir Ir Ir Ir Ir Ir Ir Ir Ir N N N N N N N N N N N N N Ta Ta Ta Ta Ta Ta Ta Ta Ta Ta Ta Ta Ta N N N N N N N N N N N N N Ta Ta Ta Ta Ta Ta Ta Ta Ta Ta Ta Ta Ta N N N N N N N N N N N N N B", "lowest_form_A": [[-0.43, 0.52, 22.31], [-1.57, 2.99, 22.34], [-3.02, 5.28, 22.33], [-4.5, 7.58, 22.34], [2.23, 0.54, 22.32], [1.05, 2.86, 22.46], [-0.28, 5.34, 22.25], [-1.76, 7.7, 22.26], [5.24, 0.46, 22.2], [3.84, 2.7, 22.31], [2.41, 5.04, 22.28], [1.03, 7.58, 22.39], [7.89, 0.48, 22.34], [6.6, 2.84, 22.31], [5.12, 5.13, 22.32], [3.67, 7.46, 22.26], [4.24, 8.22, 19.28], [6.31, 6.03, 19.2], [-3.7, 8.93, 19.24], [8.37, 3.82, 19.23], [-1.63, 6.71, 19.24], [-0.82, 9.67, 19.27], [-0.36, 1.66, 19.29], [0.43, 4.55, 19.25], [1.27, 7.48, 19.29], [7.55, 0.94, 19.28], [2.52, 2.43, 19.24], [3.36, 5.34, 19.24], [5.44, 3.14, 19.21], [6.0, 7.68, 20.37], [-2.93, 5.48, 20.34], [-2.02, 8.35, 20.38], [-0.93, 3.29, 20.42], [-0.01, 6.17, 20.42], [0.79, 9.21, 20.48], [1.41, 1.15, 20.45], [2.12, 4.19, 20.41], [3.01, 7.04, 20.4], [9.27, 0.47, 20.51], [4.17, 2.06, 20.4], [5.05, 4.89, 20.34], [7.04, 2.67, 20.37], [-4.01, 8.73, 1.68], [0.11, 1.68, 1.71], [-1.23, 4.08, 1.68], [-2.62, 6.41, 1.66], [-1.25, 8.75, 1.64], [2.85, 1.65, 1.71], [1.48, 4.04, 1.7], [0.1, 6.41, 1.67], [1.5, 8.74, 1.68], [5.6, 1.65, 1.66], [4.22, 3.99, 1.66], [2.83, 6.34, 1.66], [4.19, 8.72, 1.68], [8.31, 1.7, 1.68], [6.93, 4.04, 1.65], [5.53, 6.36, 1.66], [-2.6, 7.96, 3.88], [1.48, 0.89, 3.91], [0.11, 3.25, 3.88], [-1.26, 5.61, 3.89], [0.13, 7.96, 3.9], [4.21, 0.88, 3.87], [2.85, 3.22, 3.88], [1.48, 5.58, 3.89], [2.84, 7.94, 3.87], [6.92, 0.89, 3.88], [5.56, 3.23, 3.88], [4.19, 5.58, 3.88], [5.54, 7.94, 3.9], [9.62, 0.9, 3.91], [8.27, 3.25, 3.88], [6.9, 5.6, 3.88], [-1.25, 7.18, 6.08], [2.84, 0.1, 6.1], [1.46, 2.45, 6.11], [0.11, 4.79, 6.07], [1.48, 7.16, 6.08], [5.57, 0.1, 6.12], [4.2, 2.45, 6.12], [2.82, 4.8, 6.11], [4.19, 7.15, 6.1], [2.84, 9.5, 6.11], [6.91, 2.46, 6.12], [5.55, 4.8, 6.11], [-3.96, 7.16, 6.1], [0.11, 0.1, 6.11], [-1.26, 2.45, 6.12], [-2.62, 4.81, 6.11], [0.09, 6.33, 8.2], [-1.24, 8.78, 8.3], [2.82, 1.69, 8.33], [1.41, 4.01, 8.33], [2.83, 6.3, 8.32], [1.43, 8.67, 8.38], [5.56, 1.67, 8.36], [4.17, 3.99, 8.34], [5.57, 6.34, 8.34], [4.2, 8.68, 8.32], [8.21, 1.62, 8.35], [6.89, 4.02, 8.34], [-2.56, 6.41, 8.35], [-3.96, 8.75, 8.31], [0.05, 1.67, 8.32], [-1.3, 4.04, 8.32], [-0.72, 6.16, 10.61], [-2.5, 8.09, 10.44], [4.19, 1.1, 10.51], [2.63, 3.34, 10.52], [4.39, 5.4, 10.52], [2.87, 7.74, 10.48], [6.86, 0.67, 10.58], [7.99, 3.1, 10.53], [5.64, 7.92, 10.46], [9.57, 0.8, 10.47], [7.08, 5.63, 10.53], [1.42, 0.94, 10.46], [-0.13, 3.29, 10.47], [5.86, 7.79, 12.42], [-2.9, 5.55, 12.32], [-2.11, 8.42, 12.38], [-0.7, 3.34, 12.37], [0.06, 6.32, 12.37], [0.9, 9.22, 12.32], [1.3, 1.17, 12.42], [2.15, 4.08, 12.31], [2.91, 7.1, 12.37], [9.3, 0.53, 12.42], [4.26, 1.94, 12.3], [5.03, 4.82, 12.3], [7.15, 2.69, 12.29], [4.19, 8.22, 13.52], [6.3, 6.03, 13.47], [-3.71, 8.92, 13.54], [8.42, 3.86, 13.47], [-1.64, 6.74, 13.5], [-0.79, 9.66, 13.46], [-0.37, 1.71, 13.55], [0.48, 4.61, 13.48], [1.27, 7.52, 13.52], [7.56, 0.99, 13.49], [2.58, 2.42, 13.48], [3.38, 5.34, 13.45], [5.48, 3.15, 13.47], [5.89, 7.72, 14.99], [-2.89, 5.54, 14.96], [-2.05, 8.44, 14.99], [-0.8, 3.37, 14.99], [0.04, 6.27, 14.99], [0.86, 9.19, 14.98], [1.3, 1.21, 15.0], [2.13, 4.12, 14.96], [2.96, 7.01, 14.99], [9.23, 0.48, 15.01], [4.22, 1.94, 14.96], [5.05, 4.84, 14.95], [7.15, 2.65, 14.96], [4.21, 8.21, 16.39], [6.31, 6.03, 16.35], [-3.73, 8.93, 16.39], [8.4, 3.85, 16.36], [-1.64, 6.76, 16.37], [-0.8, 9.66, 16.37], [-0.38, 1.68, 16.4], [0.45, 4.58, 16.37], [1.28, 7.49, 16.39], [7.56, 0.96, 16.39], [2.54, 2.42, 16.37], [3.38, 5.32, 16.36], [5.47, 3.14, 16.35], [5.89, 7.72, 17.76], [-2.89, 5.54, 17.74], [-2.04, 8.45, 17.77], [-0.81, 3.36, 17.77], [0.03, 6.27, 17.78], [0.86, 9.17, 17.81], [1.3, 1.2, 17.78], [2.11, 4.11, 17.76], [2.94, 7.01, 17.78], [9.24, 0.47, 17.82], [4.21, 1.93, 17.76], [5.04, 4.83, 17.73], [7.13, 2.63, 17.76], [1.02, 7.04, 9.91]], "top_of_the_easiest_route_A": [[-0.43, 0.52, 22.31], [-1.57, 2.99, 22.34], [-3.02, 5.28, 22.33], [-4.5, 7.58, 22.34], [2.23, 0.54, 22.32], [1.05, 2.86, 22.46], [-0.28, 5.34, 22.25], [-1.76, 7.7, 22.26], [5.24, 0.46, 22.2], [3.84, 2.7, 22.31], [2.41, 5.04, 22.28], [1.03, 7.58, 22.39], [7.89, 0.48, 22.34], [6.6, 2.84, 22.31], [5.12, 5.13, 22.32], [3.67, 7.46, 22.26], [4.24, 8.22, 19.28], [6.31, 6.03, 19.2], [-3.7, 8.93, 19.24], [8.37, 3.82, 19.23], [-1.63, 6.71, 19.24], [-0.82, 9.67, 19.27], [-0.36, 1.66, 19.29], [0.43, 4.55, 19.25], [1.27, 7.48, 19.29], [7.55, 0.94, 19.28], [2.52, 2.43, 19.24], [3.36, 5.34, 19.24], [5.44, 3.14, 19.21], [6.0, 7.68, 20.37], [-2.93, 5.48, 20.34], [-2.02, 8.35, 20.38], [-0.93, 3.29, 20.42], [-0.01, 6.17, 20.42], [0.79, 9.21, 20.48], [1.41, 1.15, 20.45], [2.12, 4.19, 20.41], [3.01, 7.04, 20.4], [9.27, 0.47, 20.51], [4.17, 2.06, 20.4], [5.05, 4.89, 20.34], [7.04, 2.67, 20.37], [-3.99, 8.78, 1.68], [0.13, 1.74, 1.71], [-1.22, 4.13, 1.67], [-2.61, 6.46, 1.66], [-1.25, 8.8, 1.63], [2.87, 1.7, 1.71], [1.5, 4.1, 1.69], [0.11, 6.46, 1.67], [1.51, 8.79, 1.68], [5.6, 1.7, 1.66], [4.23, 4.04, 1.67], [2.85, 6.4, 1.67], [4.21, 8.78, 1.69], [8.32, 1.75, 1.67], [6.94, 4.08, 1.65], [5.54, 6.4, 1.66], [-2.59, 8.03, 3.9], [1.48, 0.97, 3.91], [0.13, 3.35, 3.88], [-1.23, 5.7, 3.88], [0.14, 8.05, 3.88], [4.23, 0.97, 3.88], [2.85, 3.31, 3.86], [1.48, 5.68, 3.89], [2.86, 8.05, 3.89], [6.95, 0.98, 3.88], [5.59, 3.32, 3.87], [4.22, 5.66, 3.9], [5.56, 8.02, 3.88], [9.65, 0.99, 3.89], [8.3, 3.34, 3.88], [6.93, 5.67, 3.88], [-1.21, 7.3, 6.1], [2.87, 0.22, 6.08], [1.49, 2.57, 6.09], [0.14, 4.94, 6.12], [1.5, 7.29, 6.08], [5.58, 0.23, 6.08], [4.22, 2.58, 6.09], [2.85, 4.9, 6.07], [4.22, 7.27, 6.09], [2.87, 9.64, 6.12], [6.95, 2.59, 6.11], [5.58, 4.93, 6.12], [-3.93, 7.28, 6.1], [0.14, 0.2, 6.11], [-1.22, 2.58, 6.11], [-2.58, 4.93, 6.12], [0.18, 6.56, 8.36], [-1.17, 8.95, 8.31], [2.84, 1.84, 8.29], [1.46, 4.17, 8.32], [2.89, 6.44, 8.23], [1.54, 9.01, 8.29], [5.61, 1.89, 8.33], [4.17, 4.17, 8.34], [5.58, 6.49, 8.35], [4.24, 8.82, 8.35], [8.33, 1.86, 8.35], [6.95, 4.19, 8.35], [-2.52, 6.54, 8.33], [-3.89, 8.88, 8.28], [0.1, 1.82, 8.31], [-1.23, 4.22, 8.35], [-1.03, 5.93, 10.56], [-2.46, 8.2, 10.46], [4.21, 1.25, 10.47], [2.66, 3.43, 10.48], [5.42, 3.67, 10.56], [3.49, 7.13, 10.6], [5.69, -1.01, 10.6], [7.01, 1.49, 10.55], [5.79, 8.1, 10.45], [9.64, 0.94, 10.51], [7.15, 5.71, 10.5], [1.48, 1.06, 10.44], [-0.08, 3.36, 10.5], [5.85, 7.67, 12.4], [-2.94, 5.37, 12.3], [-2.16, 8.31, 12.42], [-0.83, 3.26, 12.32], [-0.05, 6.11, 12.31], [0.79, 9.01, 12.39], [1.31, 1.08, 12.42], [2.18, 3.98, 12.32], [2.92, 6.84, 12.37], [9.23, 0.37, 12.36], [4.18, 1.73, 12.4], [5.05, 4.64, 12.29], [7.14, 2.49, 12.29], [4.17, 8.1, 13.52], [6.27, 5.91, 13.44], [-3.78, 8.81, 13.56], [8.37, 3.72, 13.48], [-1.68, 6.6, 13.49], [-0.83, 9.51, 13.54], [-0.41, 1.59, 13.5], [0.45, 4.46, 13.46], [1.25, 7.34, 13.49], [7.53, 0.83, 13.48], [2.53, 2.31, 13.52], [3.38, 5.18, 13.49], [5.46, 3.0, 13.48], [5.86, 7.65, 14.99], [-2.92, 5.45, 14.95], [-2.08, 8.36, 15.01], [-0.82, 3.28, 14.97], [0.01, 6.17, 14.97], [0.84, 9.09, 15.0], [1.26, 1.13, 15.01], [2.11, 4.02, 14.97], [2.92, 6.92, 14.99], [9.2, 0.4, 14.99], [4.2, 1.84, 14.99], [5.04, 4.74, 14.95], [7.12, 2.55, 14.96], [4.19, 8.14, 16.39], [6.29, 5.97, 16.35], [-3.75, 8.87, 16.39], [8.38, 3.78, 16.36], [-1.66, 6.68, 16.37], [-0.82, 9.59, 16.39], [-0.4, 1.62, 16.39], [0.43, 4.51, 16.36], [1.27, 7.42, 16.39], [7.54, 0.89, 16.39], [2.52, 2.35, 16.38], [3.36, 5.25, 16.36], [5.45, 3.07, 16.36], [5.88, 7.68, 17.76], [-2.91, 5.49, 17.74], [-2.06, 8.41, 17.77], [-0.82, 3.32, 17.77], [0.02, 6.23, 17.78], [0.86, 9.13, 17.81], [1.28, 1.17, 17.78], [2.1, 4.07, 17.76], [2.93, 6.97, 17.78], [9.23, 0.43, 17.81], [4.2, 1.9, 17.77], [5.03, 4.79, 17.73], [7.13, 2.59, 17.76], [1.75, 7.46, 9.65]]}, "run_times": ["search for forms and paths on the learned potential PET-MAD, 19 runs (108 to 185 atoms): 2 to 532 s each on 8 vCPUs (AMD EPYC, Intel Xeon).", "search for forms and paths on the learned potential PET-MAD (185 atoms): 9,677 s on 16 vCPUs (AMD EPYC).", "force constants on the learned potential PET-MAD, from which DFT's optimiser starts, 15 runs (184 to 185 atoms): 59 to 263 s each on 8 vCPUs (AMD EPYC, Intel Xeon).", "r²SCAN relaxations of forms, paths and saddles in the DFT code, 21 runs (184 to 185 atoms): 15 to 160 s each on one H100.", "r²SCAN single point, with a search for lower electronic states, in the DFT code, 17 runs (109 to 185 atoms): 42 to 76 s each on one H100.", "PBEsol stresses of the perfect crystal, for its lattice, in the DFT code (1 atoms): 5 s on 16 vCPUs (AMD EPYC).", "PBEsol single point, with a search for lower electronic states, in the DFT code, 6 runs (109 to 185 atoms): 23 to 46 s each on one H100.", "RPBE stresses of the perfect crystal, for its lattice, in the DFT code (1 atoms): 5 s on 16 vCPUs (AMD EPYC).", "RPBE single point, with a search for lower electronic states, in the DFT code, 6 runs (109 to 185 atoms): 24 to 38 s each on one H100.", "r²SCAN single point, with a search for lower electronic states, in the DFT code, 2 runs (108 to 184 atoms): 49 to 62 s each on one H200.", "PBEsol single point, with a search for lower electronic states, in the DFT code, 2 runs (108 to 184 atoms): 20 to 35 s each on one H200.", "RPBE single point, with a search for lower electronic states, in the DFT code, 2 runs (108 to 184 atoms): 27 to 34 s each on one H200.", "r²SCAN relaxations of forms, paths and saddles in the DFT code, 4 runs (108 to 109 atoms): 287 to 868 s each on 8 vCPUs (AMD EPYC, Intel Xeon).", "r²SCAN single point, with a search for lower electronic states, in the DFT code (108 atoms): 1,091 s on 16 vCPUs (Intel Xeon).", "PBEsol single point, with a search for lower electronic states, in the DFT code (108 atoms): 140 s on 16 vCPUs (AMD EPYC).", "RPBE single point, with a search for lower electronic states, in the DFT code (108 atoms): 421 s on 16 vCPUs (Intel Xeon)."]}